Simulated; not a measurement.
{"formula": "BaV13O18", "space_group": "P1", "property": "magnetic ground state among collinear orders", "method": {"name": "r²SCAN+U (U = 1 eV on V)", "program": "dft", "known_error": "On oxides and halides with a U in our tests, it told rightly whether a magnet has a net moment or is an antiferromagnet in 158 of 184, missed measured ordered moments by 0.3 μB on average, and gave an order to 10 of 11 that really have none."}, "notes": ["The moments are spins alone, and a site's is that within a sphere whose radius is about 0.4 of its atom's shortest bond.", "A label such as V7 counts that element's sites, in the structure's order.", "In our tests on oxides, the gap in r²SCAN with a U missed measured ones by 0.5 eV on average, and was about as often too wide as too narrow.", "With a U, an order of the d orbitals can distort a crystal far more than it really does."], "caution": "Some of these results are doubtful; see the notes after them.", "structure": {"cell": {"a": 7.205, "b": 7.786, "c": 7.819, "alpha": 110.62, "beta": 107.99, "gamma": 107.72}, "sites": [["Ba", "1a", 0, 0, 0], ["V", "1a", 0.0744, 0.5134, 0.1891], ["V", "1a", 0.1263, 0.19, 0.6779], ["V", "1a", 0.2405, 0.5766, 0.6335], ["V", "1a", 0.3342, 0.9506, 0.573], ["V", "1a", 0.4002, 0.6309, 0.0528], ["V", "1a", 0.4379, 0.3215, 0.5112], ["V", "1a", 0.4988, 0.0067, 0.9941], ["V", "1a", 0.5608, 0.6785, 0.4842], ["V", "1a", 0.6001, 0.3535, 0.9405], ["V", "1a", 0.6676, 0.0575, 0.4292], ["V", "1a", 0.7667, 0.4245, 0.3627], ["V", "1a", 0.8732, 0.802, 0.3085], ["V", "1a", 0.9227, 0.4863, 0.8046], ["O", "1a", 0.0508, 0.669, 0.4512], ["O", "1a", 0.114, 0.3774, 0.9379], ["O", "1a", 0.1626, 0.0625, 0.4214], ["O", "1a", 0.2259, 0.7314, 0.8948], ["O", "1a", 0.2605, 0.4352, 0.3748], ["O", "1a", 0.3096, 0.0967, 0.835], ["O", "1a", 0.3832, 0.7844, 0.3257], ["O", "1a", 0.4084, 0.4561, 0.7835], ["O", "1a", 0.499, 0.8293, 0.7221], ["O", "1a", 0.5027, 0.1727, 0.2737], ["O", "1a", 0.5881, 0.5374, 0.2092], ["O", "1a", 0.6195, 0.2157, 0.667], ["O", "1a", 0.665, 0.8994, 0.1631], ["O", "1a", 0.742, 0.5654, 0.6185], ["O", "1a", 0.7855, 0.2624, 0.1064], ["O", "1a", 0.8269, 0.9375, 0.566], ["O", "1a", 0.8819, 0.6208, 0.0478], ["O", "1a", 0.9561, 0.3322, 0.5469]], "relaxed_in": "r²SCAN+U (U = 1 eV on V)", "starting_structure": "a measured one from the Crystallography Open Database"}, "values": {"magnetic_order": "ferrimagnetic", "kind_of_order_is_decided_in_this_method": false, "net_moment_μB_per_formula_unit": 3.0, "magnetisation_T": 0.1, "site_moments_μB": {"V7": 1.76, "V1": -1.8, "V13": -1.7, "V12": 1.93, "V2": -1.73, "V8": 1.78, "V6": 1.8, "V9": 1.82, "V5": 1.59, "V10": 1.59, "V4": -1.81, "V3": -1.49, "V11": -1.48, "O9": 0.04, "O10": 0.04}, "list_of_orders": [{"order": "spins opposed in none of the V–V pairs at 2.77 Å, 3/7 at 2.96 Å, all at 4.09 Å, all at 4.17 Å and all at 4.20 Å", "energy_meV_per_magnetic_atom": -100}, {"order": "spins opposed in none of the V–V pairs at 2.77 Å, 2/7 at 2.96 Å, none at 4.09 Å, all at 4.17 Å and none at 4.20 Å", "energy_meV_per_magnetic_atom": -84}, {"order": "spins opposed in none of the V–V pairs at 2.77 Å, 4/7 at 2.96 Å, 2/3 at 4.09 Å, 2/3 at 4.17 Å and 2/3 at 4.20 Å", "energy_meV_per_magnetic_atom": -80}, {"order": "spins opposed in 1/3 of the V–V pairs at 2.77 Å, 52% at 2.96 Å, 1/3 at 4.09 Å, 5/6 at 4.17 Å and 2/3 at 4.20 Å", "energy_meV_per_magnetic_atom": -78}, {"order": "the ground state's order (spins opposed in 1/3 of the V–V pairs at 2.77 Å, 2/3 at 2.96 Å, 2/3 at 4.09 Å, half at 4.17 Å and 2/3 at 4.20 Å)", "energy_meV_per_magnetic_atom": -76}, {"order": "parallel spins", "energy_meV_per_magnetic_atom": 0}]}, "ground_state": {"method": "r²SCAN+U", "program": "dft", "energy_above_hull_meV_per_atom": 2}, "notes_on_the_results": {"notes": ["By their coarse meshes of k-points, the list's energies can be several meV off.", "Its volume ends 7% larger than in the measured structure from which it began, which is beyond the usual error.", "The crystal's relaxation began in space group R-3 with 32 atoms in the primitive cell, and didn't keep that symmetry.", "The magnetic order is undecided, since the runs disagree on how the lowest states rank. One of them has a net moment of 1.0 μB per formula unit, and the values are for another. Spins are parallel out to 2.79 Å, and opposed in all of the V12–V2 pairs at 2.84 Å and in all of the V3–V6 pairs at 2.85 Å. The pairs that O bridges at over 140° are V–O–V at 4.01 to 4.28 Å (169 to 179°), all opposed; V–O–V at 4.13 Å (168 to 177°), 5/12 opposed; and V–O–V at 4.22 Å (171 to 172°) and 4.26 Å (169 to 173°), 1/3 opposed.", "This is the lowest state found from 81 collinear starts. The list's distances and energies, per V, are from rougher runs with fewer k-points, on the structure relaxed from parallel spins. With the two compared states relaxed and with the full k-points, this state lies 128 meV per V below parallel spins. The order that is lowest in the list ends 5.6 meV per V above this one. The list leaves out further states, from −77 up. In the list, the state at −80 is a metal.", "The electrons with a U may settle in several states, and this is the lowest that a search found in this cell. The orbitals with a U have less symmetry than the starting structure, and the atoms were free to follow."]}}